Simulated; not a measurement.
{"formula": "CsKGeSe2S", "space_group": "C2/m", "property": "relaxed structure and formation energy", "method": {"name": "r²SCAN+rVV10", "program": "dft"}, "notes": ["A learned potential took the relaxation's first steps, and DFT finished it. No distortion of lower symmetry was looked for, except any that an order of spins or orbitals brings, so the crystal may be unstable against one.", "The hull is built from a list of measured and predicted phases of these elements, in the same method. Most of those were relaxed by a learned potential and then loosely by DFT, which in a few left the potential's cell as it was.", "A label such as Se1 counts that element's sites, in the structure's order.", "The formation energy is relative to bcc Cs, bcc K, diamond Ge, trigonal Se and orthorhombic S₈.", "Our list of phases has no other structure of this formula, so none was compared.", "The gap in r²SCAN+rVV10 is typically 20 to 30% too narrow, by our tests."], "values": {"formation_energy_eV_per_atom": -1.071, "energy_above_hull_meV_per_atom": 5, "cohesive_energy_eV_per_atom": 3.44, "band_gap_eV": 2.15, "gap_is_direct": false, "least_direct_gap_eV": 2.21, "density_g_per_cm3": 3.67, "volume_Å3_per_atom": 32.79, "magnetic_order": "none", "dimensions_of_bonding": 3, "is_polar": false, "nearest_neighbours_Å": {"Ge–Se": 2.29, "Ge–S": 2.31, "K–Se": 3.26, "Cs–Se": 3.58}, "neighbours": {"Cs": "5 Se (1 at 3.58, 2 at 3.59 and 2 at 3.62 Å) and 2 S at 3.78 Å [distorted CsSe₅S₂ pentagonal bipyramid]", "K": "5 Se (2 at 3.26, 1 at 3.31 and 2 at 3.55 Å) and 2 S at 3.56 Å", "Ge": "2 Se at 2.29 and 2.30 Å and 2 S at 2.31 Å [GeSe₂S₂ tetrahedron, angles 94 to 116°]", "Se1": "1 Ge at 2.29 Å, 3 K (1 at 3.31 and 2 at 3.55 Å) and 2 Cs at 3.58 and 3.62 Å", "Se2": "1 Ge at 2.30 Å, 2 K at 3.26 Å and 3 Cs (2 at 3.59 and 1 at 3.62 Å)", "S": "2 Ge at 2.31 Å (86° apart), 2 K at 3.56 Å and 2 Cs at 3.78 Å"}, "shortest_distances_of_other_pairs_Å": {"Ge–Ge": 3.16, "K–Ge": 3.86}, "lowest_mixture_of_other_formulas": [{"formula": "Cs2GeSe3", "space_group": "C2/m", "share_of_atoms": 0.5, "formation_energy_eV_per_atom": -1.071, "structure_is_from": "the Materials Project"}, {"formula": "K2GeSeS2", "space_group": "P-1", "share_of_atoms": 0.5, "formation_energy_eV_per_atom": -1.08, "structure_is_from": "OQMD"}], "energy_above_that_mixture_meV_per_atom": 5}, "structure": {"cell": {"a": 13.988, "b": 7.047, "c": 10.175, "beta": 128.3}, "sites": [["Cs", "4i", 0.2077, 0, 0.8279], ["K", "4i", 0.4171, 0, 0.6437], ["Ge", "4i", 0.1211, 0, 0.1871], ["Se", "4i", 0.1164, 0, 0.4081], ["Se", "4i", 0.311, 0, 0.2542], ["S", "4g", 0, 0.2389, 0]], "relaxed_in": "r²SCAN+rVV10", "before_relaxation": {"source": "a calculated one from the Open Quantum Materials Database", "space_group": "C2/m", "cell": {"a": 14.417, "b": 7.192, "c": 10.494, "beta": 128.25}, "sites": [["Cs", "4i", 0.2018, 0, 0.8211], ["K", "4i", 0.4102, 0, 0.6251], ["Ge", "4i", 0.1182, 0, 0.1815], ["Se", "4i", 0.1159, 0, 0.401], ["Se", "4i", 0.3036, 0, 0.2416], ["S", "4g", 0, 0.2367, 0]]}}, "notes_on_the_results": {"notes": ["Through its 2 Se and 2 S, Ge shares an edge with 1 Ge. That count leaves out Cs and K.", "No moments survive from a start with parallel spins.", "The band gap is indirect, from the zone-boundary point k = (0, 0, 0.5) to the zone-boundary point k = (1, 0, −0.5). The least direct gap lies at the zone-boundary point k = (1, 0, −0.5). Here k is in the reciprocal axes of the conventional cell."], "on_the_method": {"known_error": "On compounds with a large volume per atom in our tests, it missed measured formation enthalpies by 0.06 eV per atom and volumes by 1.7% on average. Its competing phases and elements may have used any of our builds. Put on one zero, their energies agreed within 0.13 meV per atom in nine of ten, but about one magnetic run in fifty ended in another state."}}, "run_times": {"relaxation_and_ground_state": ["The learned potential PET-MAD, first guess at the structure, which DFT may not use (12 atoms): 10 s on 4 vCPUs (AMD EPYC).", "r²SCAN+rVV10 single point (12 atoms, 24 k-points, spin-polarised): 21 s on 4 vCPUs (Intel Xeon).", "r²SCAN+rVV10 single point (12 atoms, 108 k-points): 11 s on 16 vCPUs (Intel Xeon).", "r²SCAN+rVV10 relaxation (12 atoms, 24 k-points, 6 steps): 13 s on 16 vCPUs (Intel Xeon).", "r²SCAN+rVV10 single point with band energies (12 atoms, 30 k-points, bands at 62 k-points): 11 s on 16 vCPUs (Intel Xeon).", "r²SCAN+rVV10 single point with band energies (12 atoms, 30 k-points, bands at 10 k-points): 21 s on 4 vCPUs (Intel Xeon).", "Together these used 13 vCPU-minutes."]}}